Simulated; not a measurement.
{"formula": "Li3SrMnN3", "space_group": "R-3", "property": "lattice thermal conductivity", "of": {"temperature_K": 300}, "method": {"name": "the phonons' Boltzmann equation with three-phonon, four-phonon and isotope scattering but none by spins, and wave-like tunnelling between branches, on forces from r²SCAN", "program": "The DFT code, phono3py 4.13 and FourPhonon 1.3, with our own scripts for the force constants", "known_error": "In our test of r²SCAN near 300 K on 44 crystals that are bonded in three dimensions, it lay typically 13% above single crystals' measured values and 50% above polycrystals', and one in ten was off by a factor of 2. None of those was a metal or a magnet, or held hydrogen."}, "notes": ["The conductivity is a mean over directions, for the perfect lattice as it is at 0 K, whether or not that survives to this temperature.", "The force constants were fitted to the forces in 86 randomly displaced supercells, with Born charges found by perturbation theory with PBEsol+U, on the crystal as relaxed in that, with a U of 3.9 eV on Mn.", "The forces are those of the antiferromagnetic state that was calculated, at 0 K. Heat that the spins carry is left out, and so is their scattering of phonons. That scattering would lower the lattice's part, above all where the spins are disordered. In our test at 300 K, MnF₂, MnO and MnTe, and NiO and Fe₂O₃ with a U, came out at 0.7 to 1.4 times their measured conductivities, but Cr₂O₃ at 3.4 times.", "The strongest bonds set the cubic forces' share, which says little of a loosely held atom.", "The carriers' medians are weighted by the heat that each mode carries, and that of the free path needn't be the product of the other two. These medians follow whichever modes still carry the heat, so more scattering can raise them.", "Branches are counted from the lowest at each wavevector.", "The phonons' mesh has 441 wavevectors, and a listed mode's share of the heat is that of all its equivalent wavevectors together. The modes nearest Γ also stand for the longer waves that the mesh misses, so their shares, and those of the lowest frequencies, depend on the mesh.", "Tunnelling between branches is in the conductivity, and is left out of the shares of the heat and of the medians.", "The heat capacity and the diffusivity too are the vibrations' alone.", "Wavevectors q are in the reciprocal axes of the conventional cell.", "The remaining notes are on the crystal's structure and ground state.", "r²SCAN can choose the wrong magnetic order, or give one to a crystal that really has none."], "caution": "The crystal's structure or ground state is in some doubt; see the notes after the results.", "values": {"conductivity_W_per_m_K": 4.6, "conductivity_by_axis_W_per_m_K": {"a": 5.0, "b": 5.0, "c": 3.9}, "isotopically_pure_conductivity_W_per_m_K": 4.7, "conductivity_in_100_nm_grains_W_per_m_K": 3.0, "conductivity_by_axis_within_one_100_nm_grain_W_per_m_K": {"a": 3.2, "b": 3.2, "c": 2.6}, "frequency_below_which_heat_is_carried_in_100_nm_grains_cm-1": {"50%": 75, "90%": 212}, "percent_of_heat_by_the_lowest_three_branches_in_100_nm_grains": 75, "lattice_thermal_diffusivity_mm2_per_s": 1.7, "isochoric_heat_capacity_MJ_per_m3_K": 2.66, "heat_carriers": {"median_free_path_nm": 53, "median_speed_km_per_s": 3.8, "median_lifetime_ps": 12, "percent_of_heat_capacity_that_carries_half_the_heat": 0.43}, "frequency_below_which_heat_is_carried_cm-1": {"50%": 66, "90%": 177}, "percent_of_heat_by_frequency_cm-1": {"0 to 50": 33, "50 to 100": 47, "100 to 150": 7, "150 to 200": 5, "200 to 250": 3, "250 to 300": 2, "over 300": 3}, "percent_of_heat_by_branch": {"1": 21, "2": 37, "3": 26, "4": 2, "5": 1, "6": 1, "7 to 48": 12}, "modes_that_carry_the_most_heat": [{"branch": 2, "at": "q = (1/7, 0, 0)", "equivalent_wavevectors": 6, "frequency_cm-1": 40, "speed_km_per_s": 4.0, "lifetime_ps": 46, "percent_of_heat": 10.8}, {"branch": 3, "at": "q = (1/7, 0, 0)", "equivalent_wavevectors": 6, "frequency_cm-1": 64, "speed_km_per_s": 6.2, "lifetime_ps": 15, "percent_of_heat": 8.3}, {"branch": 3, "at": "q = (1/7, 0, 1/3)", "equivalent_wavevectors": 6, "frequency_cm-1": 74, "speed_km_per_s": 6.0, "lifetime_ps": 10, "percent_of_heat": 4.2}, {"branch": 3, "at": "q = (0, 1/7, 1/3)", "equivalent_wavevectors": 6, "frequency_cm-1": 72, "speed_km_per_s": 5.7, "lifetime_ps": 11, "percent_of_heat": 4.0}, {"branch": 3, "at": "q = (0, 0, 1/3)", "equivalent_wavevectors": 2, "frequency_cm-1": 38, "speed_km_per_s": 6.4, "lifetime_ps": 33, "percent_of_heat": 3.8}, {"branch": 2, "at": "q = (1/7, 0, 1/3)", "equivalent_wavevectors": 6, "frequency_cm-1": 45, "speed_km_per_s": 3.8, "lifetime_ps": 20, "percent_of_heat": 3.4}, {"branch": 1, "at": "q = (0, 1/7, 1/3)", "equivalent_wavevectors": 6, "frequency_cm-1": 46, "speed_km_per_s": 3.9, "lifetime_ps": 17, "percent_of_heat": 3.1}, {"branch": 1, "at": "q = (1/7, 0, 0)", "equivalent_wavevectors": 6, "frequency_cm-1": 39, "speed_km_per_s": 4.0, "lifetime_ps": 14, "percent_of_heat": 3.1}], "heat_capacity_weighted_anharmonic_linewidth_percent_of_frequency": 2.1, "cubic_forces_at_classical_thermal_displacements_percent_of_harmonic": 18, "four_phonon_percent_of_heat_carrying_phonons_scattering": 5, "tunnelling_percent_of_conductivity": 6}, "structure": {"cell": {"a": 5.822, "c": 18.981}, "sites": [["Li", "18f", 0.0256, 0.3933, 0.3691], ["Sr", "6c", 0, 0, 0.1625], ["Mn", "6c", 0, 0, 0.4335], ["N", "18f", 0.0052, 0.2945, 0.5903]], "relaxed_in": "r²SCAN", "starting_structure": "a measured one from the Crystallography Open Database"}, "ground_state": {"method": "r²SCAN", "program": "dft", "energy_above_hull_meV_per_atom": 0, "magnetic_order": "antiferromagnetic"}, "notes_on_the_results": {"notes": ["The conductivity would be 5% higher without four-phonon scattering, and unchanged in the relaxation-time approximation.", "Our own correction for the longest sound waves, which phono3py's mesh samples poorly, gives 19% of the conductivity.", "The grains' walls are taken to scatter every phonon. The conductivity in grains includes 0.30 W/(m K) of tunnelling, which was calculated again with the walls' scattering added to the modes' widths. The values by axis within one grain include tunnelling.", "Tunnelling isn't calculated again for the mean values without four-phonon scattering and with one isotope of each element, but is held at 0.30 W/(m K).", "By the fitted force constants, the lowest optical mode at Γ is 113 cm⁻¹, moving the atoms mostly along c, with 97% of its kinetic energy on Sr; and the lowest mode of the waves that double the cell, at q = (0, 0, 3/2), is 83 cm⁻¹, moving the atoms mostly perpendicular to c, with 82% of its kinetic energy on Sr. A mode can be low because its atoms are heavy, so these shares needn't show which atom is held most loosely.", "A separate calculation of its harmonic spectrum, by frozen waves, found no imaginary mode at its own wavevectors.", "The remaining notes are on the crystal's structure and ground state.", "Without a U, the gap in r²SCAN of a compound with moments on an open d shell can be several times too narrow."]}, "run_times": {"this_property": ["Drawing of randomly displaced supercells: 2 s on 4 vCPUs (AMD EPYC).", "r²SCAN single point, 90 runs (spin-polarised): from 14 s (48 atoms, 12 k-points) to 46 s (80 atoms, 16 k-points) on 16 vCPUs (AMD EPYC), summing to 34 min.", "PBEsol+U single point (16 atoms, 4×4×4 k-mesh, spin-polarised): 15 s on 4 vCPUs (AMD EPYC).", "PBEsol+U single point (16 atoms, 245 k-points, spin-polarised): 13 s on 16 vCPUs (AMD EPYC).", "PBEsol+U relaxation (16 atoms, 4×4×4 k-mesh, spin-polarised, 7 steps): 13 s on 16 vCPUs (AMD EPYC).", "PBEsol+U single point with band energies, 3 runs (16 atoms, 245 k-points, spin-polarised): from 12 s (bands at 15 k-points) to 19 s (bands at 54 k-points) on 16 vCPUs (AMD EPYC), summing to 46 s.", "PBEsol+U DFPT permittivity and Born charges with their ground state (16 atoms, 162 k-points, further k-points of its own for the field's response, spin-polarised): 37 s on 16 vCPUs (AMD EPYC).", "phono3py and FourPhonon, phonon Boltzmann transport with three-phonon scattering and randomly sampled four-phonon processes, after a fit of force constants to given forces (16 atoms, 441 three-phonon q-points): 3.5 min on 16 vCPUs (Intel Xeon).", "Together these used 10 vCPU-hours."]}}